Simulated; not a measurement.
{"series": "Crystals of Co with 1 ligand bound by 4 C, 1 ligand bound by 5 C", "what_changes": "the ligands, or the crystal's form", "about": "These values are gathered from the members' own records, and the series may have further members that aren't given here. A pair of members is compared in the methods that have both. The methods disagree on it if two put it in opposite orders, each by more than any stated margin, and it's otherwise too close to tell if one is within that margin. Signs are counted likewise. A percentage is null where the mean size is within the margin. Agreement between methods doesn't show that they're right.", "quantities": [{"quantity": "the static energy of sublimation, in kJ/mol", "methods_and_checks": ["Plane-wave PAW DFT in VASP 6.6.1, at 520 eV, without spin–orbit coupling. rev-vdW-DF2 relaxed the crystal, with its cell and in its starting symmetry unless a mode at Γ proved clearly unstable, and the free molecule. r²SCAN-D4, r²SCAN+rVV10 and, in all but the dearest crystals, PBE0-D4 are single points on those structures. The compound is taken to stay this crystal and to evaporate whole: melting, other crystal forms, the loss of a ligand and decomposition weren't calculated, so a value doesn't show that it can be sublimed. In a check against measurements, rev-vdW-DF2 met our marks for enthalpies and temperatures, but missed our mark for changes between like compounds. They're mostly halides, carbonyls, cyclopentadienyls and β-diketonates, with no amide or alkoxide. Some vibrations, single points and gases' shapes were redone after its first scores. On 69 measured crystals the enthalpy's mean error was 13% in rev-vdW-DF2, 13% in r²SCAN-D4, 19% in r²SCAN+rVV10 and 11% in PBE0-D4, with biases of +8%, +3%, +17% and +3%. Part of that is the measurements', as two of one compound differ by 13% on average, in the 39 that have several. In rev-vdW-DF2 the change between 92 like pairs was off by 14 kJ/mol (81% of its mean size), with the right sign in 40 of the 53 changes of 10 kJ/mol or more. On 29, the kelvins at which a measured pressure is reached were off by 8%, 12%, 8% and 12%, in that order of methods, and the pressures by a mean 1.0, 1.6, 1.0 and 1.7 powers of ten. For the 16 metal-organics, hypothetical packings included, log10 of the calculated pressure over the measured one averaged +1.2, +1.9, +0.1 and +2.4, and 9 M(acac)3's entropies of sublimation were 12 to 20% too high, which r²SCAN+rVV10's high enthalpies offset. Hypothetical packings were off by 24% in 25 enthalpies and 15% in 6 temperatures, in rev-vdW-DF2. The worst temperature, ZrBr4's, was off by -44%."], "members": [{"member": "Co(C6H10)(C5H5) (C6H10 is C=C(C)C(=C)C; C5H5 is c1cc[cH-]c1) in P2_1/c, COD 4348384", "note": "Free Co(C6H10)(C5H5) has 1 mode under 15 cm⁻¹ in size. Unless it's only a group's turning, such a mode swings too far in the harmonic model, and each may overstate the pressure two to four times.", "rev-vdW-DF2": 88.8, "r²SCAN-D4": 81.7, "r²SCAN+rVV10": 93.8, "PBE0-D4": 78.8}, {"member": "Co(C6H10)(C5H5) (C6H10 is C=CCCC=C; C5H5 is c1cc[cH-]c1) in Pc, COD 4066896", "rev-vdW-DF2": 89.6, "r²SCAN-D4": 81.7, "r²SCAN+rVV10": 93.8, "PBE0-D4": 78.8}, {"member": "Co(nbd)(C5H5) (nbd is C1=CC2C=CC1C2; C5H5 is c1cc[cH-]c1) in C2/c, COD 4348385", "rev-vdW-DF2": 88.2, "r²SCAN-D4": 80.2, "r²SCAN+rVV10": 92.6, "PBE0-D4": 78.6}, {"member": "Co(C6H10O)(C5H5) (C6H10O is C=CCOCC=C; C5H5 is c1cc[cH-]c1) in P2_1/c, COD 4066895", "rev-vdW-DF2": 100.8, "r²SCAN-D4": 93.2, "r²SCAN+rVV10": 107.1, "PBE0-D4": 89.4}, {"member": "Co(C8H8)(C5H5) (C8H8 is C1=CC=CC=CC=C1; C5H5 is c1cc[cH-]c1) in P2_1/c, COD 2007533", "rev-vdW-DF2": 97.5, "r²SCAN-D4": 90.5, "r²SCAN+rVV10": 102.6, "PBE0-D4": 88.4}, {"member": "Co(cod)(C5H5) (cod is C1CC=CCCC=C1; C5H5 is c1cc[cH-]c1) in P2_1/c, COD 4348386", "note": "Free Co(cod)(C5H5) has 1 mode under 15 cm⁻¹ in size. Unless it's only a group's turning, such a mode swings too far in the harmonic model, and each may overstate the pressure two to four times.", "rev-vdW-DF2": 104.1, "r²SCAN-D4": 95.2, "r²SCAN+rVV10": 110.3, "PBE0-D4": 89.7}, {"member": "Co(C8H12)(C7H7O) (C8H12 is CC1=C(C)C(C)=C1C; C7H7O is CC([O-])=C1C=CC=C1) in P-1, COD 4061164", "rev-vdW-DF2": 110.6, "r²SCAN-D4": 100.6, "r²SCAN+rVV10": 115.4, "PBE0-D4": 96.8}, {"member": "Co(C8H12)(C9H7) (C8H12 is CC1=C(C)C(C)=C1C; C9H7 is c1cc[c-]2cccc2c1) in P2_1, COD 4061163", "note": "Free Co(C8H12)(C9H7) has 1 mode under 15 cm⁻¹ in size. Unless it's only a group's turning, such a mode swings too far in the harmonic model, and each may overstate the pressure two to four times.", "rev-vdW-DF2": 104.3, "r²SCAN-D4": 96.1, "r²SCAN+rVV10": 110.3, "PBE0-D4": 94.7}, {"member": "Co(C5Me5)(cod) (C5Me5 is Cc1c(C)c(C)[c-](C)c1C; cod is C1CC=CCCC=C1) in P2_1/c, COD 7107159", "rev-vdW-DF2": 111.0, "r²SCAN-D4": 99.0, "r²SCAN+rVV10": 115.8, "PBE0-D4": 92.7}, {"member": "Co(C10H16)(C5Me5) (C10H16 is CC1=C(C)C(C)C(C)=C1C; C5Me5 is Cc1c(C)c(C)[c-](C)c1C) in Pbca, hypothetical, packed as its analogue in COD 4100992", "rev-vdW-DF2": 106.3, "r²SCAN-D4": 93.8, "r²SCAN+rVV10": 110.6, "PBE0-D4": 87.6}, {"member": "Co(C12H15Si)(cod) (C12H15Si is C[Si](C)(C)[c-]1ccc2ccccc21; cod is C1CC=CCCC=C1) in Pbca, COD 4333988", "rev-vdW-DF2": 124.1, "r²SCAN-D4": 110.9, "r²SCAN+rVV10": 127.3}, {"member": "Co(C15H27Si)(C6H10) (C15H27Si is Cc1c(C)c([Si](C)(C)C(C)(C)C)[c-](C)c1C; C6H10 is C=C(C)C(=C)C) in P-1, hypothetical, packed as its analogue in COD 4066349", "rev-vdW-DF2": 125.4, "r²SCAN-D4": 111.2, "r²SCAN+rVV10": 130.6, "PBE0-D4": 103.8}, {"member": "Co(C15H23Si2)(cod) (C15H23Si2 is C[Si](C)(C)c1cc([Si](C)(C)C)[c-]2ccccc12; cod is C1CC=CCCC=C1) in P2_1/c, COD 4064487", "rev-vdW-DF2": 137.8, "r²SCAN-D4": 121.6, "r²SCAN+rVV10": 140.8, "PBE0-D4": 118.9}], "agreement": {"margin": 2.0, "all methods": {"on_each_member's_sign": {"agree": 13, "disagree": 0}, "on_each_pair's_order": {"agree": 64, "disagree": 1, "too_close_to_tell": 13}}, "r²SCAN-D4 against rev-vdW-DF2": {"on_each_member's_sign": {"agree": 13, "disagree": 0}, "on_each_pair's_order": {"agree": 68, "disagree": 0, "too_close_to_tell": 10}, "mean_difference": -10.2, "mean_absolute_difference_as_percent_of_the_mean_size": 9.6, "mean_absolute_difference_in_changes_between_members_as_percent_of_their_mean_size": 20.1}, "r²SCAN+rVV10 against rev-vdW-DF2": {"on_each_member's_sign": {"agree": 13, "disagree": 0}, "on_each_pair's_order": {"agree": 70, "disagree": 0, "too_close_to_tell": 8}, "mean_difference": 4.81, "mean_absolute_difference_as_percent_of_the_mean_size": 4.5, "mean_absolute_difference_in_changes_between_members_as_percent_of_their_mean_size": 6.8}, "PBE0-D4 against rev-vdW-DF2": {"on_each_member's_sign": {"agree": 12, "disagree": 0}, "on_each_pair's_order": {"agree": 53, "disagree": 1, "too_close_to_tell": 12}, "mean_difference": -13.8, "mean_absolute_difference_as_percent_of_the_mean_size": 13.1, "mean_absolute_difference_in_changes_between_members_as_percent_of_their_mean_size": 30.7}}}, {"quantity": "the temperature at which the crystal's vapour pressure is 133 Pa, in K", "methods_and_checks": ["Plane-wave PAW DFT in VASP 6.6.1, at 520 eV, without spin–orbit coupling. rev-vdW-DF2 relaxed the crystal, with its cell and in its starting symmetry unless a mode at Γ proved clearly unstable, and the free molecule. r²SCAN-D4, r²SCAN+rVV10 and, in all but the dearest crystals, PBE0-D4 are single points on those structures. The compound is taken to stay this crystal and to evaporate whole: melting, other crystal forms, the loss of a ligand and decomposition weren't calculated, so a value doesn't show that it can be sublimed. Every method shares rev-vdW-DF2's harmonic vibrations. The crystal has no thermal expansion or disorder, which overstates the entropy of sublimation and the pressure. The gas is ideal, with one conformer and any mirror image. Above its melting point the real pressure is the liquid's, which is lower. In a check against measurements, rev-vdW-DF2 met our marks for enthalpies and temperatures, but missed our mark for changes between like compounds. They're mostly halides, carbonyls, cyclopentadienyls and β-diketonates, with no amide or alkoxide. Some vibrations, single points and gases' shapes were redone after its first scores. On 69 measured crystals the enthalpy's mean error was 13% in rev-vdW-DF2, 13% in r²SCAN-D4, 19% in r²SCAN+rVV10 and 11% in PBE0-D4, with biases of +8%, +3%, +17% and +3%. Part of that is the measurements', as two of one compound differ by 13% on average, in the 39 that have several. In rev-vdW-DF2 the change between 92 like pairs was off by 14 kJ/mol (81% of its mean size), with the right sign in 40 of the 53 changes of 10 kJ/mol or more. On 29, the kelvins at which a measured pressure is reached were off by 8%, 12%, 8% and 12%, in that order of methods, and the pressures by a mean 1.0, 1.6, 1.0 and 1.7 powers of ten. For the 16 metal-organics, hypothetical packings included, log10 of the calculated pressure over the measured one averaged +1.2, +1.9, +0.1 and +2.4, and 9 M(acac)3's entropies of sublimation were 12 to 20% too high, which r²SCAN+rVV10's high enthalpies offset. Hypothetical packings were off by 24% in 25 enthalpies and 15% in 6 temperatures, in rev-vdW-DF2. The worst temperature, ZrBr4's, was off by -44%."], "members": [{"member": "Co(C6H10)(C5H5) (C6H10 is C=C(C)C(=C)C; C5H5 is c1cc[cH-]c1) in P2_1/c, COD 4348384", "note": "Free Co(C6H10)(C5H5) has 1 mode under 15 cm⁻¹ in size. Unless it's only a group's turning, such a mode swings too far in the harmonic model, and each may overstate the pressure two to four times.", "rev-vdW-DF2": 320.0, "r²SCAN-D4": 293.0, "r²SCAN+rVV10": 340.0, "PBE0-D4": 282.0}, {"member": "Co(cod)(C5H5) (cod is C1CC=CCCC=C1; C5H5 is c1cc[cH-]c1) in P2_1/c, COD 4348386", "note": "Free Co(cod)(C5H5) has 1 mode under 15 cm⁻¹ in size. Unless it's only a group's turning, such a mode swings too far in the harmonic model, and each may overstate the pressure two to four times.", "rev-vdW-DF2": 373.0, "r²SCAN-D4": 339.0, "r²SCAN+rVV10": 397.0, "PBE0-D4": 318.0}, {"member": "Co(C8H12)(C9H7) (C8H12 is CC1=C(C)C(C)=C1C; C9H7 is c1cc[c-]2cccc2c1) in P2_1, COD 4061163", "note": "Free Co(C8H12)(C9H7) has 1 mode under 15 cm⁻¹ in size. Unless it's only a group's turning, such a mode swings too far in the harmonic model, and each may overstate the pressure two to four times.", "rev-vdW-DF2": 354.0, "r²SCAN-D4": 324.0, "r²SCAN+rVV10": 376.0, "PBE0-D4": 319.0}], "agreement": {"margin": 5.0, "all methods": {"on_each_member's_sign": {"agree": 3, "disagree": 0}, "on_each_pair's_order": {"agree": 2, "disagree": 0, "too_close_to_tell": 1}}, "r²SCAN-D4 against rev-vdW-DF2": {"on_each_member's_sign": {"agree": 3, "disagree": 0}, "on_each_pair's_order": {"agree": 3, "disagree": 0}, "mean_difference": -30.3, "mean_absolute_difference_as_percent_of_the_mean_size": 8.7, "mean_absolute_difference_in_changes_between_members_as_percent_of_their_mean_size": 13.2}, "r²SCAN+rVV10 against rev-vdW-DF2": {"on_each_member's_sign": {"agree": 3, "disagree": 0}, "on_each_pair's_order": {"agree": 3, "disagree": 0}, "mean_difference": 22.0, "mean_absolute_difference_as_percent_of_the_mean_size": 6.3, "mean_absolute_difference_in_changes_between_members_as_percent_of_their_mean_size": 7.5}, "PBE0-D4 against rev-vdW-DF2": {"on_each_member's_sign": {"agree": 3, "disagree": 0}, "on_each_pair's_order": {"agree": 2, "disagree": 0, "too_close_to_tell": 1}, "mean_difference": -42.7, "mean_absolute_difference_as_percent_of_the_mean_size": 12.2, "mean_absolute_difference_in_changes_between_members_as_percent_of_their_mean_size": 37.7}}}]}